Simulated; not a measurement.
{"series": "one dangling bond's passivants (at H156, a dangling bond on N, backed by two Si and one Ga) in a stack of Si₃N₄ on the polar faces of Al₀.₂₅Ga₀.₇₅N, by the passivant", "what_changes": "the passivant", "about": "These values are gathered from the members' own records, and the series may have further members that aren't given here. A pair of members is compared in the methods that have both. The methods disagree on it if two put it in opposite orders, each by more than any stated margin, and it's otherwise too close to tell if one is within that margin. Signs are counted likewise. A percentage is null where the mean size is within the margin. Agreement between methods doesn't show that they're right.", "quantities": [{"quantity": "the binding energy against the free atoms or radicals, in eV, with the Fermi level at mid-gap in Al₀.₂₅Ga₀.₇₅N", "methods_and_checks": ["Plane-wave PAW DFT, with waves that fade out about a cutoff of 510 eV and end at 561, the one k-point (¼, ¼, ¼) and 0.01 eV of Gaussian smearing. The meta-GGA r²SCAN and the screened hybrid HSE06 each relaxed all the atoms, at a fixed lattice. The learned potential PET-MAD proposed the forms. Each defect is in its lowest held charge, and a group such as OH is whole unless a note says otherwise. A layer's band edges are calculated apart, in the same functional on a k-mesh, and lined up by the potential at its inner atoms. They are the bulk material's, and lack a thin layer's confinement, though a monolayer's are those of the lone sheet. A crystal's have r²SCAN's shift from spin–orbit coupling, which nothing else has, and a glass's lie in the tails of its bands. Against 10 measured activation energies of H₂'s reaction with dangling bonds and of the H's loss, with zero-point terms, HSE06 was 0.35 eV off on average (16% of their size). That missed our marks, but beat predicting no change between like cases. The others' mean misses were: HISS 0.36 eV (17%), r²SCAN 0.39 eV (18%). At the Si and Ge of a channel, its barriers counted from H₂ in the gas were on average 0.33 eV too low (21%), and its energies to free an H atom 0.48 eV too high (18%). Some of the measured barriers count from H₂ dissolved in the oxide, which could move that first error by 0.1 eV (6%) either way. Those are all in Si, SiGe, SiC or SiO₂, and no other material's, passivant's or step's energy was checked. r²SCAN's anharmonic X–H stretches were on average 2.6% from 12 measured ones, some of them on free surfaces. That failed our check, as it did no better between like cases than predicting no change. Against 10 measured levels of dangling bonds at Si and SiC under SiO₂, HSE06 was 0.58 eV off on average (28% of the gap). That failed our check, as it did no better between like cases than predicting no change. On Si its +1/0 levels were on average 0.31 eV too low (28%), and its 0/−1 levels 0.13 eV too high (12%). On SiC those of a C adatom over a second-layer C, which may not be the measured centre, were 2.01 eV too high (62%). On the hollow site, which was tried afterwards, its +1/0 level was 0.43 eV too low (13%), and its 0/−1 level 0.92 eV too high (28%). Against 46 measured levels of main-group defects in bulk crystals, placed in the middle of such stacks' channels, HSE06 gave a value for 43, and was 0.13 eV off on average (7% of the gap). That missed our marks, but beat predicting no change between like cases. Against 24 measured levels of transition metals placed likewise, HSE06 was 0.18 eV off on average (13% of the gap). That passed our check. Against 9 measured levels in insulators, which are less surely assigned, HSE06 gave a value for 7, and was 0.54 eV off on average (8% of the insulator's calculated gap), mostly too low. That missed our marks, but beat predicting no change between like cases. Against 36 measured valence offsets at insulators, HSE06 was 0.73 eV off on average (36% of their size), mostly too low. That missed our marks, but beat predicting no change between like cases. HSE06's isotropic hyperfine couplings were a median of 22% from 9 measured ones. That missed our marks, but beat predicting no change between like cases. For Si₃N₄ on the polar faces of Al₀.₂₅Ga₀.₇₅N, the HSE06 barrier for holes from Al₀.₂₅Ga₀.₇₅N into amorphous Si₃N₄, at its (0001) face, is 0.83 eV (19% of the latter layer's calculated gap) under one laboratory's measurement. For Si₃N₄ on the polar faces of Al₀.₂₅Ga₀.₇₅N, the HSE06 barrier for electrons from Al₀.₂₅Ga₀.₇₅N into amorphous Si₃N₄, at its (0001) face, is 0.70 eV (94%) over one laboratory's measurement. At the nitride's K centre (a dangling bond on Si with three N behind it), HSE06 had the neutral's spin on that Si, as measured, at 6 of 6 sites, and the measured negative U at 2 of 6 sites (with no value at 1). The mean of its two levels was 1.22 eV too low (27% of the gap). This is no independent check. "], "members": [{"member": "F", "note": "At mid-gap HSE06 has the charge −1 when bare, and −2 with the passivant. The stack was built round an H atom at this site, so a larger passivant may have less room than one that was there as the insulator grew. In HSE06 the passivant isn't only a cap, as it also bonds to other atoms: in charge 0, Ga150. Such a charge's energies aren't those of one bond. In HSE06's charge −1 the passivant has left the defect's own atoms, and bonds to Al136. In HSE06's charge −2 the passivant has left the defect's own atoms, and bonds to Al136 and Ga150. With the passivant: In HSE06's charge −1 and −2 every held start rebonded, so that the defect left the site at which it was made, or spread into the glass. A level to a charge that stayed includes that rearrangement, which needn't be undone when the carrier returns. ", "HSE06": 2.62, "HISS": 2.64, "r²SCAN": 3.14}, {"member": "H", "note": "At mid-gap HSE06 has the charge −1 when bare, and 0 with the passivant. ", "HSE06": 3.88, "HISS": 3.94, "r²SCAN": 3.72}], "agreement": {"margin": 0.05, "all methods": {"on_each_member's_sign": {"agree": 2, "disagree": 0}, "on_each_pair's_order": {"agree": 1, "disagree": 0}}, "HISS against HSE06": {"on_each_member's_sign": {"agree": 2, "disagree": 0}, "on_each_pair's_order": {"agree": 1, "disagree": 0}, "mean_difference": 0.04, "mean_absolute_difference_as_percent_of_the_mean_size": 1.2, "mean_absolute_difference_in_changes_between_members_as_percent_of_their_mean_size": 3.2}, "r²SCAN against HSE06": {"on_each_member's_sign": {"agree": 2, "disagree": 0}, "on_each_pair's_order": {"agree": 1, "disagree": 0}, "mean_difference": 0.18, "mean_absolute_difference_as_percent_of_the_mean_size": 10.5, "mean_absolute_difference_in_changes_between_members_as_percent_of_their_mean_size": 54.0}}}, {"quantity": "the energy that passivation takes up, in eV, with atoms exchanged with their elements and the Fermi level at mid-gap in Al₀.₂₅Ga₀.₇₅N", "methods_and_checks": ["Plane-wave PAW DFT, with waves that fade out about a cutoff of 510 eV and end at 561, the one k-point (¼, ¼, ¼) and 0.01 eV of Gaussian smearing. The meta-GGA r²SCAN and the screened hybrid HSE06 each relaxed all the atoms, at a fixed lattice. The learned potential PET-MAD proposed the forms. Each defect is in its lowest held charge, and a group such as OH is whole unless a note says otherwise. A layer's band edges are calculated apart, in the same functional on a k-mesh, and lined up by the potential at its inner atoms. They are the bulk material's, and lack a thin layer's confinement, though a monolayer's are those of the lone sheet. A crystal's have r²SCAN's shift from spin–orbit coupling, which nothing else has, and a glass's lie in the tails of its bands. Against 10 measured activation energies of H₂'s reaction with dangling bonds and of the H's loss, with zero-point terms, HSE06 was 0.35 eV off on average (16% of their size). That missed our marks, but beat predicting no change between like cases. The others' mean misses were: HISS 0.36 eV (17%), r²SCAN 0.39 eV (18%). At the Si and Ge of a channel, its barriers counted from H₂ in the gas were on average 0.33 eV too low (21%), and its energies to free an H atom 0.48 eV too high (18%). Some of the measured barriers count from H₂ dissolved in the oxide, which could move that first error by 0.1 eV (6%) either way. Those are all in Si, SiGe, SiC or SiO₂, and no other material's, passivant's or step's energy was checked. r²SCAN's anharmonic X–H stretches were on average 2.6% from 12 measured ones, some of them on free surfaces. That failed our check, as it did no better between like cases than predicting no change. Against 10 measured levels of dangling bonds at Si and SiC under SiO₂, HSE06 was 0.58 eV off on average (28% of the gap). That failed our check, as it did no better between like cases than predicting no change. On Si its +1/0 levels were on average 0.31 eV too low (28%), and its 0/−1 levels 0.13 eV too high (12%). On SiC those of a C adatom over a second-layer C, which may not be the measured centre, were 2.01 eV too high (62%). On the hollow site, which was tried afterwards, its +1/0 level was 0.43 eV too low (13%), and its 0/−1 level 0.92 eV too high (28%). Against 46 measured levels of main-group defects in bulk crystals, placed in the middle of such stacks' channels, HSE06 gave a value for 43, and was 0.13 eV off on average (7% of the gap). That missed our marks, but beat predicting no change between like cases. Against 24 measured levels of transition metals placed likewise, HSE06 was 0.18 eV off on average (13% of the gap). That passed our check. Against 9 measured levels in insulators, which are less surely assigned, HSE06 gave a value for 7, and was 0.54 eV off on average (8% of the insulator's calculated gap), mostly too low. That missed our marks, but beat predicting no change between like cases. Against 36 measured valence offsets at insulators, HSE06 was 0.73 eV off on average (36% of their size), mostly too low. That missed our marks, but beat predicting no change between like cases. HSE06's isotropic hyperfine couplings were a median of 22% from 9 measured ones. That missed our marks, but beat predicting no change between like cases. For Si₃N₄ on the polar faces of Al₀.₂₅Ga₀.₇₅N, the HSE06 barrier for holes from Al₀.₂₅Ga₀.₇₅N into amorphous Si₃N₄, at its (0001) face, is 0.83 eV (19% of the latter layer's calculated gap) under one laboratory's measurement. For Si₃N₄ on the polar faces of Al₀.₂₅Ga₀.₇₅N, the HSE06 barrier for electrons from Al₀.₂₅Ga₀.₇₅N into amorphous Si₃N₄, at its (0001) face, is 0.70 eV (94%) over one laboratory's measurement. At the nitride's K centre (a dangling bond on Si with three N behind it), HSE06 had the neutral's spin on that Si, as measured, at 6 of 6 sites, and the measured negative U at 2 of 6 sites (with no value at 1). The mean of its two levels was 1.22 eV too low (27% of the gap). This is no independent check. "], "members": [{"member": "F", "note": "At mid-gap HSE06 has the charge −1 when bare, and −2 with the passivant. The stack was built round an H atom at this site, so a larger passivant may have less room than one that was there as the insulator grew. In HSE06 the passivant isn't only a cap, as it also bonds to other atoms: in charge 0, Ga150. Such a charge's energies aren't those of one bond. In HSE06's charge −1 the passivant has left the defect's own atoms, and bonds to Al136. In HSE06's charge −2 the passivant has left the defect's own atoms, and bonds to Al136 and Ga150. With the passivant: In HSE06's charge −1 and −2 every held start rebonded, so that the defect left the site at which it was made, or spread into the glass. A level to a charge that stayed includes that rearrangement, which needn't be undone when the carrier returns. ", "HSE06": -1.84, "HISS": -1.99, "r²SCAN": -2.28}, {"member": "H", "note": "At mid-gap HSE06 has the charge −1 when bare, and 0 with the passivant. ", "HSE06": -1.62, "HISS": -1.68, "r²SCAN": -1.39}, {"member": "O in place of the N", "note": "At mid-gap HSE06 has the charge −1 when bare, and 0 with the passivant. ", "HSE06": -3.32, "HISS": -3.45, "r²SCAN": -3.13}, {"member": "Se in place of the N", "note": "At mid-gap HSE06 has the charge −1 when bare, and 0 with the passivant. With the passivant: In HSE06's charge +2 every held start rebonded, so that the defect left the site at which it was made, or spread into the glass. A level to a charge that stayed includes that rearrangement, which needn't be undone when the carrier returns. With the passivant: In HSE06's charge +2 one of the stack's own H atoms has left its bond (Ga137–H160), which makes another defect. Its energy and levels include that reaction.", "HSE06": 0.21, "HISS": 0.16, "r²SCAN": 0.55}], "agreement": {"margin": 0.05, "all methods": {"on_each_member's_sign": {"agree": 4, "disagree": 0}, "on_each_pair's_order": {"agree": 6, "disagree": 0}}, "HISS against HSE06": {"on_each_member's_sign": {"agree": 4, "disagree": 0}, "on_each_pair's_order": {"agree": 6, "disagree": 0}, "mean_difference": -0.0975, "mean_absolute_difference_as_percent_of_the_mean_size": 5.6, "mean_absolute_difference_in_changes_between_members_as_percent_of_their_mean_size": 3.4}, "r²SCAN against HSE06": {"on_each_member's_sign": {"agree": 4, "disagree": 0}, "on_each_pair's_order": {"agree": 6, "disagree": 0}, "mean_difference": 0.08, "mean_absolute_difference_as_percent_of_the_mean_size": 17.2, "mean_absolute_difference_in_changes_between_members_as_percent_of_their_mean_size": 22.0}}}]}